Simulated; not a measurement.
{"formula": "Y2Cu4Zn3Al", "space_group": "P-4m2", "property": "orbital make-up of the electronic states", "method": {"name": "r²SCAN, with Löwdin's projections of the states", "program": "our DFT code", "known_error": "In our tests on 61 crystals, our DFT code and VASP agreed within 0.05 eV on a centre and 1 point on a share nine times in ten, but another choice of orbitals often changes a share by 10 to 60% of itself, and typically moves a centre by 0.1 eV, or by 0.3 for an early metal's d and 0.7 for a metal's p."}, "notes": ["Our DFT code projects the states on free atoms' orbitals, made orthogonal by Löwdin's method, and our own script averages over energy, so counts and shares are approximate.", "A shell's centre is the mean energy of the middle 80% of its filled states, over all its element's atoms, and its marks are the means around their 10% and 90% points. Its count includes its share of the bonds, so a formally empty shell has one too.", "In our tests against measurement (in arXiv:1505.05245 and arXiv:2007.11150), r²SCAN put the d states of Zn and Cd 1.6 to 3.2 eV too high.", "Energies are from the Fermi level, and states are counted down to −12 eV, or −17 for Y 4d, Zn 3d and Al 3p. A shell may have gaps between its marks, so its centre is a mean and needn't be a level. Weight in a distant band can pull a mark far out, and the centre too.", "Densities of states are of both spins, and are converged to about 5%, except beside narrow peaks and in dips. Those at the Fermi level are averaged over about 0.1 eV, so beside a steep edge they take in its tail.", "The rest of the states lies in shells that aren't named, such as most elements' outer s, or in no orbital, as between the atoms. Most metals' empty p shells aren't projected on, so their neighbours' counts and shares take in part of that weight.", "The d shell of Y is wide enough to take in part of the neighbours' states, so its weight in the filled states and at the Fermi level can be too high."], "structure": {"cell": {"a": 3.97, "c": 10.62}, "sites": [["Y", "2g", 0, 0.5, 0.2512], ["Cu", "1a", 0, 0, 0], ["Cu", "1b", 0.5, 0.5, 0], ["Cu", "2g", 0, 0.5, 0.6398], ["Zn", "1c", 0.5, 0.5, 0.5], ["Zn", "2g", 0, 0.5, 0.8669], ["Al", "1d", 0, 0, 0.5]], "relaxed_in": "r²SCAN", "starting_structure": "a calculated one from the Alexandria database"}, "values": {"filled_shells": {"Y 4d": {"electrons_per_atom": 2.3, "centre_eV": -2.19, "lower_mark_eV": -5.8, "upper_mark_eV": -0.2}, "Cu 3d": {"electrons_per_atom": 9.8, "centre_eV": -3.24, "lower_mark_eV": -4.1, "upper_mark_eV": -2.5}, "Zn 3d": {"electrons_per_atom": 9.9, "centre_eV": -7.39, "lower_mark_eV": -7.5, "upper_mark_eV": -7.2}, "Al 3p": {"electrons_per_atom": 2.9, "centre_eV": -2.91, "lower_mark_eV": -6.7, "upper_mark_eV": -0.4}}, "states_at_the_fermi_level_per_eV_per_atom": 0.52, "mean_states_per_eV_per_atom_in_ranges_from_the_fermi_level": {"−1.5 to 0 eV": 0.47, "−0.3 to 0 eV": 0.5, "0 to 0.3 eV": 0.54, "0 to 1.5 eV": 0.45}, "shares_at_the_fermi_level_percent": {"Y 4d": 41, "Al 3p": 16, "Cu 3d": 8, "Zn 3d": 1, "the rest": 34}, "states_at_the_fermi_level_per_eV_per_atom_of_its_element": {"Y 4d": 1.07, "Cu 3d": 0.11, "Zn 3d": 0.013, "Al 3p": 0.8}}, "ground_state": {"method": "r²SCAN", "program": "our DFT code", "energy_above_hull_meV_per_atom": 72, "magnetic_order": "none"}, "notes_on_the_results": {"notes": ["Within 1.5 eV of the Fermi level the density of states, per eV and atom and averaged over about 0.1 eV, is highest (0.54) at +0.15 eV. Within 1.5 eV of the Fermi level it is lowest (0.21) at the upper end of that range."]}, "run_times": {"this_property": ["Our DFT code, r²SCAN single point with density of states (10 atoms, 324 k-points, 2,023-point k-mesh for the density of states): 36 s on 16 vCPUs (Intel Xeon)."]}}